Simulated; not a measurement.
{"formula": "W2N", "space_group": "P6_3/mmc", "property": "dilute substitutional solute", "of": {"solute": "Ag"}, "method": {"name": "r²SCAN supercell, relaxed in a fixed cell and corrected for its strain", "program": "dft", "known_error": "In pure non-magnetic metals, plain r²SCAN missed 22 measured heats of solution by 0.13 eV on average and up to 0.5, 32 changes of volume by 0.6 Å³ and up to 3.8, with transition metals' the worst, and 18 bindings with a vacancy by 0.07 eV and up to 0.2, and all three heats at saturation were 0.3 to 0.7 eV too high; no compound was checked."}, "notes": ["One atom of Ag took the place of one of W or N in a supercell of 72 atoms that repeats every 9.9 Å, and the atoms were relaxed in the fixed cell. Each of two unlike sites was calculated.", "No site between the atoms was calculated. Each relaxation kept its starting symmetry, so a lower form with less would have been missed. Zero-point motion and the entropy of vibrations are left out.", "The values leave out spin–orbit coupling."], "structure": {"cell": {"a": 2.85, "c": 10.33}, "sites": [["W", "4f", "1/3", "2/3", 0.6118], ["N", "2c", "1/3", "2/3", 0.25]], "relaxed_in": "r²SCAN", "starting_structure": "a calculated one from the Alexandria database"}, "values": {"replaces": "W", "heat_of_solution_from_its_element_eV": 2.0, "chemical_potential_of_the_replaced_atom_for_that_heat_from_its_element_eV": 0.0, "heat_of_solution_at_saturation_eV": 2.0, "change_of_volume_Å3_per_solute_atom": 1.2}, "ground_state": {"method": "r²SCAN", "program": "dft", "energy_above_hull_meV_per_atom": 72, "magnetic_order": "none"}, "notes_on_the_results": {"notes": ["Its heat of solution on W is 2.00 eV, counted from fcc Ag (space group Fm-3m). By these energies the host can't form from its gas at 1000 K and 1 bar, so that is in the growth that needs the least of it, with a chemical potential, counted from the element at 0 K, of 0.00 eV for W, in equilibrium with elemental W. It would be 8.39 eV on N. None of the compounds of Ag that were calculated would form first in that growth, so the heat at saturation is the same. The higher that is, the less dissolves. The host lies 72 meV per atom above its competing phases, which set the chemical potentials. Its own atoms' are on average that much higher, and one element's may be several times that, which would shift the heats.", "Relaxing moves the nearest atoms: 3 N by 0.13 Å outwards on average. By the cell's stress and the host's bulk modulus, each atom of Ag would swell the crystal by 1.2 Å³, or 10% of a mean atom's volume. The Ag has next to no moment."]}, "run_times": {"this_property": ["Choice of a supercell: 2 s on 16 vCPUs (AMD EPYC).", "r²SCAN single point, 3 runs (6 atoms, 2,592 k-points): 10 to 12 s each on 4 vCPUs (AMD EPYC), summing to 33 s.", "r²SCAN single point, 4 runs (72 atoms): from 49 s (3×3×3 k-mesh, spin-polarised) to 2.7 min (6×6×6 k-mesh) on 16 vCPUs (AMD EPYC), summing to 6.5 min.", "r²SCAN relaxation in a fixed cell, 4 runs (72 atoms, 3×3×3 k-mesh): from 42 s (4 steps) to 89 s (5 steps) on 16 vCPUs, summing to 4.0 min.", "Together these used 2.9 vCPU-hours.", "Its runs, timed or not, include those on the perfect crystal, but not any shared ones behind its elements' energies and its competing phases."]}}